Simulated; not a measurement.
{"formula": "CoMoF6", "space_group": "R-3", "property": "relaxed structure and formation energy", "method": {"name": "r²SCAN+U (U = 2.3 eV on Co and 2.7 eV on Mo)", "program": "dft", "known_error": "On oxides and halides with a U in our tests, it missed measured formation enthalpies by 0.03 eV per atom and volumes by 1% on average. Its competing phases and elements may have used one too. Put on one zero, their energies agreed within 0.13 meV per atom in nine of ten, but about one magnetic run in fifty ended in another state."}, "notes": ["A learned potential took the relaxation's first steps, and DFT finished it. No distortion of lower symmetry was looked for, except any that an order of spins or orbitals brings, so the crystal may be unstable against one.", "The hull is built from a list of measured and predicted phases of these elements, in the same method. Most of those were relaxed by a learned potential and then loosely by DFT, which in a few left the potential's cell as it was.", "The energies of the metals with a U, and of O₂, F₂ and Cl₂, each have a shift that is fitted to measured formation enthalpies.", "In our tests on fluorides of Cr and Co, the method favoured the metal's higher valence by about 0.2 eV per metal atom, which bears on the energy above the hull.", "The formation energy is relative to Co's fitted energy, Mo's fitted energy and F₂'s fitted energy.", "Our list of phases has no other structure of this formula, so none was compared.", "The gap in r²SCAN+U may be too narrow, but a U on Mo or W can also open a gap in a crystal that is really a metal.", "r²SCAN+U can choose the wrong magnetic order, or give one to a crystal that really has none."], "caution": "Some of these results are doubtful; see the notes after them.", "structure": {"cell": {"a": 5.131, "c": 14.027}, "sites": [["Co", "3a", 0, 0, 0], ["Mo", "3b", 0, 0, 0.5], ["F", "18f", 0.0103, 0.3758, 0.2501]], "relaxed_in": "r²SCAN+U (U = 2.3 eV on Co and 2.7 eV on Mo)", "before_relaxation": {"source": "a guess, made by putting other elements into another crystal's structure, and relaxing or resizing it with learned potentials", "space_group": "R-3", "cell": {"a": 5.141, "c": 13.527}, "sites": [["Co", "3a", 0, 0, 0], ["Mo", "3b", 0, 0, 0.5], ["F", "18f", 0.0043, 0.37, 0.2496]]}}, "values": {"formation_energy_eV_per_atom": -2.594, "energy_above_hull_meV_per_atom": 0, "band_gap_eV": 1.55, "gap_is_direct": true, "least_direct_gap_eV": 1.55, "density_g_per_cm3": 4.19, "volume_Å3_per_atom": 13.33, "magnetic_order": "ferrimagnetic", "kind_of_order_is_decided_in_this_method": false, "net_moment_μB_per_formula_unit": 1.0, "dimensions_of_bonding": 3, "is_polar": false, "nearest_neighbours_Å": {"Mo–F": 1.97, "Co–F": 2.03}, "neighbours": {"Co": "6 F at 2.03 Å [CoF₆ octahedron]", "Mo": "6 F at 1.97 Å [MoF₆ octahedron]", "F": "1 Mo at 1.97 Å and 1 Co at 2.03 Å (Mo–F–Co 141°)"}, "shortest_distances_of_other_pairs_Å": {"Co–Mo": 3.77}, "lowest_mixture_of_other_formulas": [{"formula": "CoF2", "space_group": "P4_2/mnm", "share_of_atoms": 0.375, "formation_energy_eV_per_atom": -2.363, "structure_is_from": "the Materials Project"}, {"formula": "MoF5", "space_group": "C2/m", "share_of_atoms": 0.375, "formation_energy_eV_per_atom": -2.623, "structure_is_from": "the Materials Project"}, {"formula": "MoF3", "space_group": "R-3c", "share_of_atoms": 0.25, "formation_energy_eV_per_atom": -2.795, "structure_is_from": "the Materials Project"}], "energy_above_that_mixture_meV_per_atom": -26}, "notes_on_the_results": {"notes": ["Through its 6 F, Co shares corners with 6 Mo. Through its 6 F, Mo shares corners with 6 Co.", "The relaxed crystal is itself among the listed phases, one built by analogy with a form of PbNiF₆.", "The magnetic order is undecided, since a last start reached a state below the one that is given, and no other orders were tried there.", "Relaxed from bonds that are long and short in turn from ion to ion, which the starting structure's symmetry forbids, the crystal reaches a state with opposed spins that lies 6.7 meV per Co or Mo atom below the state that is given, with a gap of about 1.7 eV. That shifts atoms by up to 0.05 Å, and the gain includes any tilts or other moves that come with it. So it would distort, and the values are the undistorted crystal's.", "Occupations of the d shells' natural orbitals, out of 1 for each spin, with U = 2.3 eV on Co and 2.7 eV on Mo: Co, majority 1.00 × 3, 0.99 × 2 and minority 0.99 × 2, 0.08 × 2, 0.03; Mo, majority 0.97 × 2, 0.28 × 2, 0.22 and minority 0.27 × 2, 0.18, 0.14 × 2.", "The electrons with a U may settle in several states, and this is the lowest that a search found in this cell.", "The band gap is direct, at Γ. Both edges of the gap belong to the minority spin."]}, "run_times": {"relaxation_and_ground_state": ["The learned potential PET-OMat, first guess at the structure, which DFT may not use (8 atoms): 7 s on 4 vCPUs (Intel Xeon).", "r²SCAN+U single point, 2 runs (8 atoms, 98 k-points): 5 s (light settings) and 15 s (spin-polarised) on 4 vCPUs (AMD EPYC).", "r²SCAN+U search for the lowest filling of the orbitals, 4 runs (8 atoms, spin-polarised, light settings): from 5 s (25 k-points) to 2.1 min (3×3×3 k-mesh) on 4 vCPUs (AMD EPYC), summing to 4.0 min.", "r²SCAN+U single point, 15 runs (spin-polarised): from 6 s (8 atoms, 98 k-points, light settings) to 32 s (8 atoms, 432 k-points) on 4 vCPUs (AMD EPYC), summing to 3.7 min.", "r²SCAN+U single point, 5 runs (spin-polarised, light settings): from 8 s (16 atoms, 54 k-points) to 14 s (32 atoms, 32 k-points) on 16 vCPUs (AMD EPYC), summing to 52 s.", "r²SCAN+U relaxation (8 atoms, 98 k-points, spin-polarised, 7 steps): 30 s on 4 vCPUs (AMD EPYC).", "r²SCAN+U relaxation, 4 runs (8 atoms, spin-polarised): from 18 s (100 k-points, 10 steps) to 41 s (392 k-points, 2 steps) on 16 vCPUs (AMD EPYC), summing to 1.9 min.", "r²SCAN+U single point with band energies (8 atoms, 432 k-points, bands at 92 k-points, spin-polarised): 10 s on 16 vCPUs (AMD EPYC).", "r²SCAN+U single point with band energies (8 atoms, 432 k-points, bands at 3 k-points, spin-polarised): 16 s on 4 vCPUs (AMD EPYC).", "Together these used 83 vCPU-minutes."]}}